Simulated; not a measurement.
{"property": "binding energies and charge levels of a defect pair", "host": "zinc-blende GaAs", "formula": "GaAs", "space_group": "F-43m", "defect": "S on a site of As next to Si on a site of As", "symbol": "S_As–Si_As", "method": "The defects' values and the gaps are calculated by DFT, and not measured. The main ones are the hybrid HSE06's, with r²SCAN's beside them where those were obtained. The program is the DFT code, a plane-wave PAW code, at 420 eV, with one mean-value k-point in each supercell. In every functional the cell is held at r²SCAN's lattice, and the host's sites and the distances between them are r²SCAN's. At each charge r²SCAN relaxed many starts in the small cell (sites, bonds made or broken, spins and random moves), and the best of those in the main cell. HSE06 then relaxed the best few at the charges that might be stable, with further starts where a carrier might settle on one atom. In the main cell the lowest states' energies add r²SCAN's change from that k-point to a 2×2×2 mesh. Charged cells have Kumagai and Oba's correction (Phys. Rev. B 89, 195205), by our own code, with the static permittivity. Band edges are the perfect crystal's in the same functional, a hybrid's from a coarse mesh plus r²SCAN's change to a fine one, and they aren't shifted to the measured gap. As a check of the size, r²SCAN's lowest structures were relaxed again in the large cell. There is no spin–orbit coupling, dispersion term or vibrational energy. Each run's spin is collinear and fixed. Open shells with no net spin were tried only on dangling bonds in a covalent crystal, or where some moments had turned over by themselves. Holes on separate anions were mostly tried only with parallel spins, so their net spin is undecided.", "known_error": "Against 60 measured levels of pairs, most of them in Si and none a deep one in an oxide, this method's HSE06 missed by 0.09 eV on average and by at most 0.42, so close levels or spins may be in the wrong order, and 14 of the 60 came out metastable or at or beyond a band's edge. Against 18 measured binding energies HSE06 missed by 0.21 eV on average and by at most 0.74, nearly always binding too strongly. Other functionals' values weren't checked against measurements. Levels in wide-gap oxides and nitrides are probably less sure, since they move with the share of exact exchange. The large cell moved about 95% of r²SCAN's levels and bindings by 0.09 eV or less, though it tends to move a layered host's further. Searching 61 defects again, with three times the random moves, found a lower state in HSE06 for 5 of them, by 0.2 to 0.5 eV, and at 7 of 183 stable charges.", "definitions": "The two parts are nearest neighbours of their kinds of site, and an interstitial lies beside its partner or on an atom beside it. A binding energy is the separate parts' energy less the pair's, so it's positive where they attract. At a fixed charge the parts share it in the cheapest way that their counted states allow, which may leave a hole (h⁺) or an electron (e⁻) to the crystal. At a given Fermi level each has its own stable charge, and electrons come and go at that level. A neutral defect is the lowest of its neutral state and its charged ones with their carriers given to the crystal, at the band's edge or self-trapped. Each charge has the lowest sites, shape and spin that were found for it, so a level may join states on unlike sites. Levels are thermodynamic. Stable charges, structures and unlabelled values are HSE06's. A level at or just beyond an edge is of a localised state, and may lie inside the real gap, above all where HSE06's is too narrow. Another functional's values are for the same charges, from its own valence band, and may lie outside its own gap. They're left out where no such state was obtained in it, or its lowest isn't counted. A state isn't counted if a carrier has over 30% of its weight spread on the far half of the atoms, so shallow, hydrogen-like levels are missing, and such a donor or acceptor shows as charged across the gap. Nor is one in which the host breaks down at an extreme charge, by joining its anions with more holes than the parts bring or by further atoms leaving their sites, though most that have a milder charge's shape do count, as do most pairs with v_O at +2. Such states weren't searched in full. A state's energy is its cell's less the perfect cell's, with its electrons exchanged at the valence band's top and no reservoir for its atoms. Its nearest atoms are in Å from its middle. An atom's moment is the spin in its share of the cell, which can be a neighbour's dangling bond's. A small v is a vacancy.", "notes_with_values_in_HSE06_unless_they_name_another_method": [], "band_gap_eV": {"HSE06": 1.35, "r2SCAN": 0.96}, "binding_energies": {"at_fixed_charge": [{"reaction": "S_As(+1) + Si_As(-1) → S_As–Si_As(0)", "binding_eV": {"HSE06": 0.3, "r2SCAN": 0.29, "r2SCAN_in_the_large_cell": 0.28}}], "by_fermi_level_in_HSE06": [{"fermi_level": "the valence band's top", "reaction": "S_As(+1) + Si_As(-1) → S_As–Si_As(0)", "binding_eV": {"HSE06": 0.3}}, {"fermi_level": "mid-gap", "reaction": "S_As(+1) + Si_As(-1) → S_As–Si_As(0)", "binding_eV": {"HSE06": 0.3}}, {"fermi_level": "the conduction band's bottom", "reaction": "S_As(+1) + Si_As(-1) → S_As–Si_As(0)", "binding_eV": {"HSE06": 0.3}}], "between_neutral_defects_in_HSE06": {"binding_eV": {"HSE06": 1.65}, "with_their_carriers_in_the_crystal": ["S_As(+1)", "Si_As(-1)"]}, "further_apart_in_r2SCAN": {"charge": 0, "about": "Some pairings beyond nearest neighbours, on the nearest pair's kinds of site, each relaxed once at its spin, with no search. A negative energy means that it's bound more strongly.", "pairings": [{"sites_apart_Å": 5.67, "energy_above_the_nearest_pair_eV": {"r2SCAN": 0.09}}]}}, "stable_charges_in_HSE06": [0], "charge_transition_levels": [], "parts_alone": {"S_As": {"stable_charges_in_HSE06": [1], "charge_transition_levels": []}, "Si_As": {"stable_charges_in_HSE06": [-1], "charge_transition_levels": []}}, "states": [{"method": "HSE06, with r²SCAN's change to the finer mesh in its energy", "charge": 0, "stable_for_fermi_levels_eV": [0.0, 1.35], "net_spin_μB": 0, "structure": "One Si lies on a 4-fold site of As, with 4 Ga at 2.37 to 2.39 Å. One S lies on a 4-fold site of As, with 4 Ga at 2.45 to 2.54 Å. Those two atoms are 4.02 Å apart.", "energy_eV": {"HSE06": 8176.483}, "of_which_Kumagai_Oba_correction_eV": 0, "nearest_atoms": ["Si 1.42 1.42 0.01", "S -1.42 -1.42 -0.01", "Ga 0.06 2.82 1.36", "Ga 0.08 0.08 -1.41", "Ga 2.82 0.06 1.36", "Ga 2.79 2.79 -1.40", "Ga -2.83 -2.83 -1.43", "Ga 0.02 -2.82 1.42", "Ga -2.82 0.02 1.42"]}], "search": {"charges_tried": [-2, -1, 0, 1, 2], "r2SCAN_relaxations_in_the_small_cell": 238, "r2SCAN_relaxations_in_the_main_cell": 12, "HSE06_relaxations": 1}, "host_crystal": {"lattice": "relaxed in r²SCAN", "primitive_cell_Å": ["2.8335 -2.8335 0.0000", "-2.8335 0.0000 -2.8333", "2.8335 2.8335 0.0000"], "atoms_Å": ["Ga 0.0000 0.0000 0.0000", "As 1.4167 -1.4167 -1.4167"], "static_permittivity_in_r2SCAN_xx_yy_zz": [13.6, 13.6, 13.6], "supercells": {"small": {"atoms": 64, "nearest_image_Å": 11.3}, "main": {"atoms": 216, "nearest_image_Å": 17.0, "matrix": [[3, 6, 3], [3, 0, 3], [3, 0, -3]], "k_point": [0.23, -0.23, -0.25]}, "large": {"atoms": 440, "nearest_image_Å": 23.7}}}, "run_times": ["search of many r²SCAN relaxations, four at a time, in the small cell, 9 runs (64 atoms): 625 to 2,656 s each on 16 vCPUs (AMD EPYC).", "r²SCAN relaxation, in the main cell: 72 s on 32 vCPUs (AMD EPYC).", "r²SCAN relaxation, in the main cell, 13 runs: 7 to 18 s each on one H100.", "HSE06 band edges, in the primitive cell (2 atoms): 15 s on 32 vCPUs (AMD EPYC).", "r²SCAN band edges, in the primitive cell, 2 runs (2 atoms): 6 to 25 s each on 32 vCPUs (AMD EPYC).", "HSE06 relaxation, in the main cell, 2 runs: 16 to 20 s each on one H100.", "r²SCAN single point, in the main cell on 2×2×2 k-points: 273 s on 32 vCPUs (AMD EPYC).", "r²SCAN single point, in the main cell on 2×2×2 k-points, 6 runs: 11 s each on one H100.", "r²SCAN single point, in the main cell: 5 s on one H100.", "r²SCAN relaxation, in the large cell, 2 runs: 14 to 18 s each on one H100."]}